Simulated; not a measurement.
{"formula": "AcMg3Bi3", "space_group": "R-3", "property": "relaxed structure and formation energy", "method": {"name": "r²SCAN+rVV10", "program": "dft", "known_error": "On compounds with a large volume per atom in our tests, it missed measured formation enthalpies by 0.06 eV per atom and volumes by 1.7% on average."}, "notes": ["The values with spin–orbit coupling rest on a further run, with no atom moved. All the others leave it out. In our tests on four compounds of Pb, formation energies lay 0.12 eV per atom below measured enthalpies on average without the coupling, and 0.03 below with it.", "The hull is built from a list of measured and predicted phases of these elements, in the same method. Most of those were relaxed by a learned potential and then loosely by DFT, which in a few left the potential's cell as it was.", "Without spin–orbit coupling, which lowers free atoms of Tl, Pb, Bi and Po, the cohesive energy is too high.", "The formation energy is relative to fcc Ac, hcp Mg and rhombohedral Bi.", "Our list of phases has no other structure of this formula, so none was compared.", "Actinium has no stable isotope, so this crystal is radioactive.", "Without spin–orbit coupling, the gap in r²SCAN+rVV10 of a compound of Pb, Bi or Po can be far wider than the real one, as it is in PbTe and Bi₂Te₃.", "With spin–orbit coupling a gap in r²SCAN+rVV10 is usually too narrow, so it needn't be nearer the real one than the gap without."], "structure": {"cell": {"a": 8.303, "c": 23.657}, "sites": [["Ac", "6c", 0, 0, 0.1664], ["Mg", "18f", 0.0019, 0.3356, 0.6247], ["Bi", "18f", 0.0012, 0.33, 0.4169]], "relaxed_in": "r²SCAN+rVV10", "before_relaxation": {"source": "a calculated one from the Open Quantum Materials Database", "space_group": "R-3", "cell": {"a": 8.364, "c": 23.647}, "sites": [["Ac", "6c", 0, 0, 0.1665], ["Mg", "18f", 0.001, 0.3404, 0.6247], ["Bi", "18f", 0.0006, 0.3258, 0.4183]]}}, "values": {"formation_energy_eV_per_atom": -0.603, "energy_above_hull_meV_per_atom": 0, "cohesive_energy_eV_per_atom": 3.02, "band_gap_eV": 1.1, "gap_is_direct": false, "least_direct_gap_eV": 1.26, "density_g_per_cm3": 6.54, "volume_Å3_per_atom": 33.63, "magnetic_order": "none", "formation_energy_with_spin_orbit_eV_per_atom": -0.577, "band_gap_with_spin_orbit_eV": 0.52, "least_direct_gap_with_spin_orbit_eV": 0.7, "dimensions_of_bonding": 3, "is_polar": false, "nearest_neighbours_Å": {"Mg–Bi": 2.92, "Ac–Bi": 3.41}, "neighbours": {"Ac": "6 Bi at 3.41 Å and 6 Mg (3 at 4.03 and 3 at 4.05 Å)", "Mg": "4 Bi at 2.92 to 2.97 Å, 3 Mg (2 at 3.39 and 1 at 3.44 Å) and 2 Ac at 4.03 and 4.05 Å", "Bi": "4 Mg at 2.92 to 2.97 Å and 2 Ac at 3.41 Å"}, "lowest_mixture_of_other_formulas": [{"formula": "Mg3Bi2", "space_group": "P-3m1", "share_of_atoms": 0.714, "formation_energy_eV_per_atom": -0.31, "structure_is_from": "the Materials Project"}, {"formula": "AcBi", "space_group": "Fm-3m", "share_of_atoms": 0.286, "formation_energy_eV_per_atom": -1.29, "structure_is_by_analogy": true}], "energy_above_that_mixture_meV_per_atom": -13}, "notes_on_the_results": {"notes": ["DFT reaches this structure both by itself and after a learned potential has taken the relaxation's first steps. No distortion of lower symmetry was looked for, except any that an order of spins or orbitals brings, so the crystal may be unstable against one.", "No moments survive from a start with parallel spins.", "The band gap is indirect, from Γ to the zone-boundary point k = (0, 0.5, 1). The least direct gap lies at Γ. Here k is in the reciprocal axes of the conventional cell."]}, "run_times": {"relaxation_and_ground_state": ["The learned potential PET-MAD, first guess at the structure, which DFT may not use (14 atoms): 14 s on 4 vCPUs (AMD EPYC).", "r²SCAN+rVV10 single point, 3 runs (14 atoms): from 51 s (16 k-points) to 2.1 min (25 k-points, spin-polarised) on 4 vCPUs (Intel Xeon), summing to 4.8 min.", "r²SCAN+rVV10 single point (14 atoms, 98 k-points): 25 s on 16 vCPUs (Intel Xeon).", "r²SCAN+rVV10 relaxation, 2 runs (14 atoms): 32 s (16 k-points, 4 steps) and 2.1 min (25 k-points, 9 steps) on 16 vCPUs (Intel Xeon).", "r²SCAN+rVV10 single point with band energies, 2 runs (14 atoms, 25 k-points): 13 s (bands at 32 k-points) and 30 s (bands at 44 k-points) on 16 vCPUs.", "r²SCAN+rVV10 single point with band energies, 2 runs (14 atoms, 25 k-points, bands at 15 k-points): 73 to 96 s each on 4 vCPUs (Intel Xeon).", "r²SCAN+rVV10+SOC single point with band energies, 2 runs (14 atoms, 16 k-points): 82 s (bands at 9 k-points) and 10 min (with a search for the band edges over many further k-points) on 16 vCPUs.", "Together these used 4.6 vCPU-hours."]}}